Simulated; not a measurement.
{"formula": "MnF2", "space_group": "Pbcn", "property": "magnetic ordering temperature, exchange couplings and magnons", "method": {"name": "r²SCAN+U (U = 1.7 eV on Mn) fit to collinear orders' energies, with a classical Monte Carlo", "program": "The DFT code and UppASD 6.0.2", "known_error": "On oxides and fluorides with a U it was mostly too low, and came within a quarter of the measured ordering temperature for 7 of 9 in our first test but only 1 of 11 in a second, where it gave 0.1 to 2 times the measured one, and it was far too high for a ferromagnetic iodide."}, "notes": ["The couplings are from the energies of collinear orders, with the relaxed crystal held. 16 runs were made, in cells of up to 24 atoms. The k-meshes have 32 to 72 points.", "The magnons are from linear spin-wave theory without anisotropy.", "The Curie–Weiss temperature is much rougher than an ordering temperature, and can have the wrong sign where couplings compete.", "A coupling's neighbours are the number of such pairs that an atom of its first site has, on average.", "With the same couplings, quantum spins S would have mean-field and Curie–Weiss temperatures (S + 1)/S times as large as these classical ones.", "With a U the couplings and magnons may still be too strong. Classical spins order too low, which can hide that in the temperature.", "The remaining notes are on the crystal's structure and ground state.", "In our tests on five chlorides and bromides, the gap in r²SCAN with a U was up to 1.5 eV too narrow. We have tested no fluoride, whose gap may be several eV too narrow.", "r²SCAN+U can choose the wrong magnetic order, or give one to a crystal that really has none."], "structure": {"cell": {"a": 4.956, "b": 5.817, "c": 5.364}, "sites": [["Mn", "4c", 0, 0.1708, 0.25], ["F", "8d", 0.2285, 0.1059, 0.5789]], "relaxed_in": "r²SCAN+U (U = 1.7 eV on Mn)", "starting_structure": "a calculated one from the Materials Project"}, "values": {"neel_temperature_K": 61, "mean_field_temperature_K": 79, "curie_weiss_temperature_K": -68, "model_keeps_the_order": true, "magnon_bandwidth_meV": 8.7, "fastest_magnon_speed_km_per_s": 2.9, "mean_spins_with_what_they_induce_μB": {"Mn": 5.0}, "chief_couplings": [{"pair": "Mn–Mn", "distance_Å": 3.34, "neighbours": 2, "spins": "parallel", "J_meV": 0.68}, {"pair": "Mn–Mn", "distance_Å": 3.77, "neighbours": 4, "spins": "opposed", "J_meV": -2.54}, {"pair": "Mn–Mn", "distance_Å": 3.82, "neighbours": 4, "spins": "opposed", "J_meV": -2.2}]}, "measured": ["Measured on MnF2 (P42/mnm): Curie-Weiss temperature -97 K (fitted from 200 to 300 K, from the magnetic susceptibility).", "Measured on MnF2 (phase not stated): Curie-Weiss temperature -82 K (body-centred tetragonal magnetic ion lattice).", "Measured on MnF2 (body-centred tetragonal, P42/mnm): Curie-Weiss temperature -82 K.", "Measured on MnF2 (bc tetragonal): Néel temperature 67 K.", "Measured on MnF2 (P42/mnm): Néel temperature 67.33 K (specific heat).", "Measured on MnF2 (rutile, P42/mnm): Néel temperature 67 K."], "ground_state": {"method": "r²SCAN+U", "program": "dft", "energy_above_hull_meV_per_atom": 0, "magnetic_order": "antiferromagnetic"}, "notes_on_the_results": {"notes": ["They are fitted to E = −Σ J e·e over pairs of unit vectors, so a positive J favours parallel spins. There are 7 couplings, out to 5.8 Å, which take in those of longer bonds. Of the couplings, 4 are too small to tell from none, and taken as none. The fit misses the energies by 0.07 meV per spin, where those energies span 19 meV per spin.", "All of one atom's couplings add up to: Mn +20.3 meV. In such a sum each counts as positive where it favours this order. In the model, parallel spins lie 19 meV per spin above this order, with the structure held.", "In the model this order is stable against every small turn, so no spiral, canting or other order lies lower."]}, "run_times": {"this_property": ["r²SCAN+U single point, 15 runs (spin-polarised): from 13 s (12 atoms, 72 k-points) to 26 s (24 atoms, 32 k-points) on 4 vCPUs (AMD EPYC), summing to 5.2 min.", "r²SCAN+U single point (24 atoms, 32 k-points, spin-polarised): 6 s on 16 vCPUs (AMD EPYC).", "UppASD, classical Heisenberg Monte Carlo temperature scan with the model's ground state and spin waves (4 spins and 20 couplings per cell, supercells of some thousands of spins): 22 s on 16 vCPUs (AMD EPYC).", "Together these used 28 vCPU-minutes."]}}